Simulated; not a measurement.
{"formula": "Gd2H4S", "space_group": "R-3m", "property": "band gap", "method": {"name": "HSE06, without phonons or spin–orbit coupling", "program": "dft", "known_error": "In our tests on 150 semiconductors to which it gave 1 to 4 eV, HSE06 missed the measured gap by 0.3 eV on average, and was up to about 1 eV too narrow in ionic ones."}, "notes": ["HSE06's band edges were sought on its k-mesh, at points where the ground state's bands lie at or near their edges, and where its own levels pointed to a narrower gap. So a place that symmetry doesn't fix is usually taken from those bands, and is only rough.", "HSE06 with spin–orbit coupling isn't set up here for magnets.", "Coordinates of k are in the reciprocal axes of the conventional cell.", "The remaining notes are on the crystal's structure and ground state.", "r²SCAN can choose the wrong magnetic order, or give one to a crystal that really has none."], "caution": "The crystal's structure or ground state is in some doubt; see the notes after the results.", "values": {"band_gap_eV": 2.04, "gap_type": "indirect", "valence_top_at": "Γ", "conduction_bottom_at": "near k = (0.12, 0.12, 0)", "least_direct_gap_eV": 2.22, "least_direct_gap_at": "Γ", "band_gap_with_spin_orbit_eV": null}, "structure": {"cell": {"a": 3.77, "c": 21.076}, "sites": [["Gd", "6c", 0, 0, 0.2442], ["H", "6c", 0, 0, 0.1371], ["H", "6c", 0, 0, 0.4324], ["S", "3a", 0, 0, 0]], "relaxed_in": "r²SCAN", "starting_structure": "a calculated one, made by putting other elements into a structure from the Materials Project or the Crystallography Open Database and relaxing it with the learned potential PET-OMat"}, "ground_state": {"method": "r²SCAN", "program": "dft", "energy_above_hull_meV_per_atom": 0, "band_gap_eV": 1.67, "magnetic_order": "antiferromagnetic"}, "notes_on_the_results": {"notes": ["The remaining notes are on the crystal's structure and ground state.", "In rougher runs, whose k-points may differ, another magnetic order lies only 2.3 meV per Gd above the one that is given, and has a gap in r²SCAN that is about 0.5 eV narrower."]}, "run_times": {"this_property": ["HSE06 single point with band energies (7 atoms, 100 k-points, bands at 5 k-points, spin-polarised): 18 s on 16 vCPUs (AMD EPYC).", "PBEsol+U single point (7 atoms, 32 k-points, spin-polarised): 5 s on 4 vCPUs (AMD EPYC).", "HSE06 single point (7 atoms, 100 k-points, spin-polarised): 12 s on 16 vCPUs (Intel Xeon).", "Together these used 8.3 vCPU-minutes."]}}